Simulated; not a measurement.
{"formula": "HfNi5Ge", "space_group": "P4/mmm", "property": "orbital make-up of the electronic states", "method": {"name": "r²SCAN, with Löwdin's projections of the states", "program": "our DFT code", "known_error": "In our tests on 61 crystals, our DFT code and VASP agreed within 0.05 eV on a centre and 1 point on a share nine times in ten, but another choice of orbitals often changes a share by 10 to 60% of itself, and typically moves a centre by 0.1 eV, or by 0.3 for an early metal's d and 0.7 for a metal's p."}, "notes": ["Our DFT code projects the states on free atoms' orbitals, made orthogonal by Löwdin's method, and our own script averages over energy, so counts and shares are approximate.", "A shell's centre is the mean energy of the middle 80% of its filled states, over all its element's atoms, and its marks are the means around their 10% and 90% points. Its count includes its share of the bonds, so a formally empty shell has one too.", "Energies are from the Fermi level, and states are counted down to −12 eV, or −17 for Hf 5d, Ge 4s and Ge 4p. A shell may have gaps between its marks, so its centre is a mean and needn't be a level. Weight in a distant band can pull a mark far out, and the centre too.", "Densities of states are of both spins, and are converged to about 5%, except beside narrow peaks and in dips. Those at the Fermi level are averaged over about 0.1 eV, so beside a steep edge they take in its tail.", "The rest of the states lies in shells that aren't named, such as most elements' outer s, or in no orbital, as between the atoms. Most metals' empty p shells aren't projected on, so their neighbours' counts and shares take in part of that weight.", "These states are calculated without spin–orbit coupling, which would split Hf 5d."], "values": {"filled_shells": {"Hf 5d": {"electrons_per_atom": 3.2, "centre_eV": -3.46, "lower_mark_eV": -5.3, "upper_mark_eV": -1.6}, "Ni 3d": {"electrons_per_atom": 8.9, "centre_eV": -2.39, "lower_mark_eV": -4.0, "upper_mark_eV": -1.3}, "Ge 4s": {"electrons_per_atom": 1.5, "centre_eV": -10.1, "lower_mark_eV": -11.4, "upper_mark_eV": -4.7}, "Ge 4p": {"electrons_per_atom": 3.2, "centre_eV": -4.48, "lower_mark_eV": -6.5, "upper_mark_eV": -1.7}}, "states_at_the_fermi_level_per_eV_per_atom": 0.22, "mean_states_per_eV_per_atom_in_ranges_from_the_fermi_level": {"−1.5 to 0 eV": 0.78, "−0.3 to 0 eV": 0.13, "0 to 0.3 eV": 0.41, "0 to 1.5 eV": 0.62}, "shares_at_the_fermi_level_percent": {"Ni 3d": 61, "Ge 4p": 17, "Hf 5d": 5, "Ge 4s": 2, "the rest": 15}, "states_at_the_fermi_level_per_eV_per_atom_of_its_element": {"Hf 5d": 0.074, "Ni 3d": 0.19, "Ge 4s": 0.036, "Ge 4p": 0.27}}, "structure": {"cell": {"a": 3.717, "c": 6.508}, "sites": [["Hf", "1a", 0, 0, 0], ["Ni", "1c", 0.5, 0.5, 0], ["Ni", "4i", 0, 0.5, 0.2811], ["Ge", "1d", 0.5, 0.5, 0.5]], "relaxed_in": "r²SCAN", "starting_structure": "a calculated one from the Alexandria database"}, "ground_state": {"method": "r²SCAN", "program": "our DFT code", "energy_above_hull_meV_per_atom": 76, "magnetic_order": "none"}, "notes_on_the_results": {"notes": ["Within 1.5 eV of the Fermi level the density of states, per eV and atom and averaged over about 0.1 eV, is highest (2.86) at the lower end of that range. Within 1.5 eV of the Fermi level it is lowest (0.10) at −0.35 eV."]}, "run_times": {"this_property": ["Our DFT code, r²SCAN single point with density of states (7 atoms, 600 k-points, 3,240-point k-mesh for the density of states): 94 s on 4 vCPUs (Intel Xeon)."]}}